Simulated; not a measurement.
{"material": "Ho on AlAs(001)", "family": "semiconductors under one contact", "design": {"semiconductor": "AlAs", "face": "(001)", "contact": "Ho"}, "name": "Ho on AlAs(001)", "semiconductor": "AlAs", "semiconductor_face": "(001)", "contact": "Ho", "contact_structure": "hcp", "contact_space_group": "P6_3/mmc", "spin": "none, so any magnetic order is left out", "terminating_element": null, "segregated_element": null, "method": "Periodic cells of alternating semiconductor and contact, each with two interfaces and its own orientation of the contact, which takes the strain. The learned potential PET-MAD chose each cell's endings and arrangement. Our DFT code then relaxed all but the semiconductor's middle in r²SCAN (PAW, 480 eV). A barrier joins r²SCAN's Fermi level to the bulk's HSE06 band edges through the electrostatic potential in that middle, with spin–orbit coupling in the valence edge. It and the interface energy are means of the cell's two interfaces. The interface energy is against the bulk semiconductor and the strained contact, whose strain energy is the learned potential's, at the chemical potentials given, which are in the middle of any range that is left free, and against the pure element for any added atoms. That with no reservoir has each cell at the potentials that favour it least, of those that the two crystals allow. A relaxation has settled once its forces are under 0.12 eV/Å and the next step promises under 0.03 eV, or once they are under 0.35 eV/Å and two steps have gained under 0.03 eV.", "check_against_measurements": {"summary": "The calculated electron barriers were compared with 84 published values, for cleanly laid metals and a few silicides on 16 semiconductors, and their difference between two semiconductors under one contact was 0.42 eV off (root mean square), or 0.38 eV without two partly finished cases. Diamond, SiC, GaN and ZnO were then set aside, as their barriers had been 0.6 to 1.2 eV off in separate checks of changing the contact, and on the other eleven it was 0.30 eV off, against 0.58 eV for predicting none, with barriers that were 0.16 eV too low on average, and nearly 0.4 eV on ZnS, ZnTe and CdTe. The difference between two contacts on one III–V crystal was worse than predicting none, and so was that between two nitrides or other such compounds on Si or Ge. On Ge, counting a later comparison, six of the seven contacts that were calculated under 0.35 eV measure 0.49 to 0.60. The ordered alloys, InAs, GaSb, AlSb, AlP, BP, BAs, BeTe, CdSe, the polar faces of CdS, compound contacts on any of these but Si and Ge, hole barriers, interface energies and the effect of changing the face are unchecked.", "properties": {"electron barrier": {"bar": "missed, with an error in a change of 0.42 eV, against a bar of 0.40 and 1.50 for predicting no change, once two partly finished cases are counted", "least_change_taken_as_resolved": "0.45 eV"}}, "failed": {"a barrier's change between two contacts on one III–V crystal": "an error in a change of 0.22 eV, against a bar of 0.40 and 0.17 for predicting no change", "a barrier's change between two nitrides or other such compounds on Si or Ge": "an error in a change of 0.36 eV, against a bar of 0.40 and 0.26 for predicting no change"}}, "known_limit": "Where our DFT code holds a lanthanide's 4f shell in the core, it uses pslibrary's PAW files with an added f projector. That projector was set by agreement with VASP, so a repeat in VASP isn't wholly independent.", "notes": ["arsenic's chemical potential is against its layers as r²SCAN relaxed them, which lie much further apart than in grey arsenic", "the 4f electrons of Ho are held in the core, as for a trivalent atom", "every interface is clean and at 0 K; the search lets the outer 3 to 4 Å of each crystal mix, which for a reactive metal can take up most or all of the contact, as that may be only 11 Å thick", "the search is short and can miss the lowest arrangement, and the barriers have no image lowering or band bending", "the k-mesh is shifted to leave out the zone's centre, so states at a band's very edge aren't sampled; a negative barrier means that the Fermi level lies in the band, and its size is rough", "VASP supplied the band edges' small steps from the k-mesh to the true extrema, and the spin–orbit shift", "the learned potential was given Y in place of Ho"], "caution": "Some of these results are doubtful; see the notes after them.", "electron_barrier_eV": 0.44, "hole_barrier_eV": 1.56, "hse06_band_gap_eV": 1.99, "interface_energy_J_per_m2": -2.11, "interface_energy_with_no_reservoir_J_per_m2": -1.62, "values_are": "means over the cells", "cells_without_a_result": 0, "barrier_standard_error_eV": 0.08, "barrier_standard_error_is": "from the 0.14 eV by which such a contact's cells usually scatter", "chemical_potentials_against_the_elements_eV": {"Al": -0.63, "As": -0.63, "Ho": 0.0}, "cells": [{"contact_face": "(10-10)", "contact_strains_percent": [4.9, 2.1], "area_angstrom2": 64.4, "formula": "Al32As39Ho27", "electron_barrier_eV": 0.28, "hole_barrier_eV": 1.71, "interface_energy_J_per_m2": -2.24, "rough_electron_barriers_at_the_semiconductors_upper_and_lower_faces_from_the_field_in_its_middle_eV": [0.11, 0.46], "k_mesh": [6, 2, 1], "largest_force_eV_per_angstrom": 0.087, "relaxation_settled": true, "thickest_mixed_layer_angstrom": 6.6, "contact_atoms": 27, "contact_atoms_over_3.6_angstrom_from_the_semiconductors": 0, "structure_from_the_learned_potential": {"lattice_angstrom": [[4.014, 4.014, 0.0], [-8.028, 8.028, 0.0], [6.178, -2.143, 36.803]], "species": ["Ho", "Ho", "As", "Ho", "As", "Ho", "As", "As", "As", "Ho", "Ho", "Ho", "As", "Ho", "Al", "Al", "Al", "Al", "Ho", "As", "As", "As", "As", "Al", "Al", "Al", "Al", "As", "As", "As", "As", "Al", "Al", "Al", "Al", "As", "As", "As", "As", "Al", "Al", "Al", "Al", "As", "As", "As", "As", "Al", "Al", "Al", "Al", "As", "As", "As", "As", "Al", "Al", "Al", "Al", "As", "As", "As", "As", "Al", "Al", "Al", "Al", "As", "As", "As", "As", "Al", "Al", "Al", "Al", "Ho", "As", "Ho", "Ho", "As", "Ho", "As", "As", "Ho", "Ho", "Ho", "Ho", "Ho", "As", "Ho", "Ho", "Ho", "Ho", "Ho", "Ho", "Ho", "Ho", "Ho"], "cartesian_positions_angstrom": [[-0.952, 2.622, -16.236], [-3.799, 7.585, -16.528], [-1.805, 5.531, -16.632], [-5.869, 9.524, -14.585], [3.47, 4.328, -14.631], [-2.11, 5.84, -13.638], [0.682, 7.136, -13.684], [-5.003, 6.614, -13.953], [-2.926, 8.675, -13.934], [-0.711, 2.601, -12.839], [-3.556, 11.079, -12.371], [-0.725, 8.491, -11.634], [-6.33, 9.676, -11.745], [-4.195, 7.776, -11.225], [-1.85, 5.686, -10.555], [0.666, 5.345, -11.753], [-2.445, 10.138, -9.773], [-5.146, 10.246, -9.61], [-0.326, 1.918, -9.568], [-2.029, 7.876, -8.782], [-1.983, 4.013, -8.673], [1.902, 4.088, -8.461], [-6.03, 8.142, -8.412], [0.011, 8.015, -7.266], [-3.939, 7.955, -7.114], [-0.134, 4.126, -7.044], [3.923, 3.951, -6.956], [-0.016, 2.047, -5.697], [0.005, 6.107, -5.687], [-4.02, 5.947, -5.725], [-3.992, 9.946, -5.665], [-2.007, 10.034, -4.257], [2.007, 2.007, -4.257], [-2.007, 2.007, -4.257], [-2.007, 6.021, -4.257], [-6.021, 8.028, -2.838], [2.007, 4.014, -2.838], [-2.007, 4.014, -2.838], [-2.007, 8.028, -2.838], [0.0, 8.028, -1.419], [-4.014, 8.028, -1.419], [0.0, 0.0, -1.419], [0.0, 4.014, -1.419], [-4.014, 6.021, 0.0], [-4.014, 10.034, 0.0], [0.0, 2.007, 0.0], [0.0, 6.021, 0.0], [-2.007, 2.007, 1.419], [-2.007, 6.021, 1.419], [-2.007, 10.034, 1.419], [2.007, 2.007, 1.419], [-2.007, 4.014, 2.838], [-2.007, 8.028, 2.838], [-6.021, 8.028, 2.838], [2.007, 4.014, 2.838], [0.0, 0.0, 4.257], [0.0, 4.014, 4.257], [-4.014, 4.014, 4.257], [-4.014, 8.028, 4.257], [-0.041, 2.023, 5.682], [-0.006, 5.992, 5.738], [-3.975, 6.028, 5.669], [-4.008, 10.04, 5.728], [1.952, 2.086, 7.056], [-1.93, 10.056, 7.071], [-1.998, 2.012, 7.148], [-2.035, 5.959, 7.148], [-6.043, 8.113, 8.483], [-2.154, 3.952, 8.686], [-1.896, 8.028, 8.507], [1.995, 4.009, 8.676], [-3.935, 8.58, 9.599], [-0.142, 4.542, 9.91], [-3.898, 11.352, 9.844], [-0.174, 7.21, 10.046], [-5.997, 9.77, 11.435], [-4.148, 7.491, 11.788], [-2.173, 9.531, 12.016], [2.143, 5.811, 11.392], [0.048, 3.807, 12.263], [-2.323, 5.584, 12.788], [-3.935, 11.886, 12.277], [-0.145, 7.482, 12.556], [-4.997, 7.744, 14.588], [0.095, 2.015, 14.516], [0.498, 5.478, 14.753], [-0.991, 8.516, 15.248], [-4.729, 10.917, 14.821], [-2.536, 6.118, 15.597], [-3.908, 6.147, 18.188], [-6.854, 8.634, 17.545], [-1.693, 3.575, 17.004], [-3.553, 9.487, 17.589], [1.62, 3.896, 17.571], [-0.53, 6.914, 18.352], [-5.078, 6.678, 21.589], [1.731, 2.046, 20.799], [-0.915, 4.512, 20.479]]}, "structure_relaxed_in_r2scan": {"lattice_angstrom": [[4.014, 4.014, 0.0], [-8.028, 8.028, 0.0], [5.321, -1.566, 36.45]], "species": ["Ho", "Ho", "As", "Ho", "As", "Ho", "As", "As", "As", "Ho", "Ho", "Ho", "As", "Ho", "Al", "Al", "Al", "Al", "Ho", "As", "As", "As", "As", "Al", "Al", "Al", "Al", "As", "As", "As", "As", "Al", "Al", "Al", "Al", "As", "As", "As", "As", "Al", "Al", "Al", "Al", "As", "As", "As", "As", "Al", "Al", "Al", "Al", "As", "As", "As", "As", "Al", "Al", "Al", "Al", "As", "As", "As", "As", "Al", "Al", "Al", "Al", "As", "As", "As", "As", "Al", "Al", "Al", "Al", "Ho", "As", "Ho", "Ho", "As", "Ho", "As", "As", "Ho", "Ho", "Ho", "Ho", "Ho", "As", "Ho", "Ho", "Ho", "Ho", "Ho", "Ho", "Ho", "Ho", "Ho"], "cartesian_positions_angstrom": [[-1.055, 2.638, -16.486], [-3.738, 7.465, -16.384], [-1.839, 5.434, -16.347], [-5.938, 9.526, -14.743], [3.425, 4.261, -14.823], [-2.077, 5.742, -13.428], [0.596, 7.069, -13.534], [-5.007, 6.558, -13.783], [-2.977, 8.58, -13.766], [-0.732, 2.526, -13.019], [-3.699, 11.084, -12.399], [-0.735, 8.419, -11.437], [-6.362, 9.615, -11.849], [-4.238, 7.751, -11.095], [-1.849, 5.622, -10.455], [0.666, 5.257, -11.68], [-2.554, 10.199, -9.771], [-5.203, 10.373, -9.738], [-0.457, 1.852, -9.747], [-2.058, 7.948, -8.725], [-1.997, 3.97, -8.609], [1.875, 4.106, -8.416], [-6.039, 8.226, -8.47], [-0.008, 8.033, -7.233], [-3.981, 8.014, -7.124], [-0.14, 4.079, -7.018], [3.945, 3.98, -7.02], [-0.013, 2.02, -5.655], [-0.01, 6.1, -5.674], [-4.021, 5.994, -5.72], [-3.992, 9.995, -5.655], [-2.007, 10.034, -4.257], [2.007, 2.007, -4.257], [-2.007, 2.007, -4.257], [-2.007, 6.021, -4.257], [-6.021, 8.028, -2.838], [2.007, 4.014, -2.838], [-2.007, 4.014, -2.838], [-2.007, 8.028, -2.838], [0.0, 8.028, -1.419], [-4.014, 8.028, -1.419], [0.0, 0.0, -1.419], [0.0, 4.014, -1.419], [-4.014, 6.021, 0.0], [-4.014, 10.034, 0.0], [0.0, 2.007, 0.0], [0.0, 6.021, 0.0], [-2.007, 2.007, 1.419], [-2.007, 6.021, 1.419], [-2.007, 10.034, 1.419], [2.007, 2.007, 1.419], [-2.007, 4.014, 2.838], [-2.007, 8.028, 2.838], [-6.021, 8.028, 2.838], [2.007, 4.014, 2.838], [0.0, 0.0, 4.257], [0.0, 4.014, 4.257], [-4.014, 4.014, 4.257], [-4.014, 8.028, 4.257], [-0.019, 2.013, 5.657], [-0.001, 6.004, 5.718], [-3.965, 6.017, 5.655], [-4.002, 10.025, 5.706], [1.963, 2.021, 7.072], [-1.925, 10.006, 7.063], [-1.98, 1.997, 7.126], [-2.024, 5.945, 7.153], [-6.024, 8.027, 8.455], [-2.079, 3.938, 8.65], [-1.875, 8.004, 8.515], [2.026, 3.996, 8.556], [-3.946, 8.506, 9.625], [-0.034, 4.485, 9.862], [-3.944, 11.217, 9.708], [-0.049, 7.15, 9.964], [-5.883, 9.677, 11.633], [-4.04, 7.432, 11.864], [-2.05, 9.462, 12.088], [2.162, 5.702, 11.727], [0.128, 3.687, 12.221], [-2.08, 5.592, 12.766], [-3.856, 11.774, 12.105], [0.027, 7.512, 12.463], [-5.093, 7.682, 14.584], [0.217, 1.981, 14.72], [0.654, 5.429, 14.863], [-0.388, 8.549, 15.15], [-4.766, 11.075, 14.655], [-2.331, 6.429, 15.567], [-4.123, 6.13, 18.281], [-6.63, 8.4, 17.794], [-1.521, 3.65, 17.064], [-3.136, 9.207, 16.802], [1.899, 3.831, 17.538], [-0.709, 6.969, 18.008], [-6.014, 7.26, 21.248], [0.8, 2.51, 20.563], [-1.575, 4.913, 20.332]]}}, {"contact_face": "(10-10)", "contact_strains_percent": [2.1, -5.6], "area_angstrom2": 96.7, "formula": "Al48As57Ho41", "electron_barrier_eV": 0.47, "hole_barrier_eV": 1.53, "interface_energy_J_per_m2": -2.11, "rough_electron_barriers_at_the_semiconductors_upper_and_lower_faces_from_the_field_in_its_middle_eV": [0.53, 0.41], "k_mesh": [6, 2, 1], "largest_force_eV_per_angstrom": 0.051, "relaxation_settled": true, "thickest_mixed_layer_angstrom": 5.5, "contact_atoms": 41, "contact_atoms_over_3.6_angstrom_from_the_semiconductors": 5, "structure_from_the_learned_potential": {"lattice_angstrom": [[4.014, 4.014, 0.0], [-12.041, 12.041, 0.0], [-5.22, 5.602, 37.403]], "species": ["Ho", "Ho", "Ho", "Ho", "Ho", "As", "Ho", "Ho", "Ho", "As", "Ho", "As", "As", "Ho", "Ho", "As", "Ho", "As", "As", "Al", "Ho", "Ho", "Ho", "Al", "Al", "Ho", "Al", "Al", "Al", "As", "As", "As", "As", "As", "As", "Al", "Al", "Al", "Al", "Al", "Al", "As", "As", "As", "As", "As", "As", "Al", "Al", "Al", "Al", "Al", "Al", "As", "As", "As", "As", "As", "As", "Al", "Al", "Al", "Al", "Al", "Al", "As", "As", "As", "As", "As", "As", "Al", "Al", "Al", "Al", "Al", "Al", "As", "As", "As", "As", "As", "As", "Al", "Al", "Al", "Al", "Al", "Al", "As", "As", "As", "As", "As", "As", "Al", "Al", "Al", "Al", "Al", "Al", "As", "As", "As", "As", "As", "As", "Al", "Al", "Al", "Al", "Ho", "Ho", "Al", "Al", "Ho", "Ho", "As", "As", "As", "Ho", "Ho", "As", "Ho", "As", "As", "Ho", "Ho", "Ho", "As", "Ho", "As", "Ho", "Ho", "Ho", "Ho", "Ho", "Ho", "Ho", "Ho", "Ho", "Ho", "Ho", "Ho", "Ho", "Ho"], "cartesian_positions_angstrom": [[-1.307, 7.902, -16.032], [-8.15, 14.759, -16.153], [1.044, 5.404, -16.91], [-5.332, 12.019, -15.699], [-4.487, 8.767, -14.959], [-6.488, 6.79, -15.739], [-1.865, 4.349, -15.762], [-11.42, 14.463, -14.306], [-3.574, 5.921, -13.556], [-6.913, 13.551, -13.949], [-8.561, 11.188, -13.353], [-1.885, 8.228, -13.092], [2.514, 4.57, -14.58], [0.536, 6.131, -13.219], [-6.91, 7.095, -12.759], [-1.431, 4.108, -12.893], [-8.417, 15.332, -12.299], [-5.698, 9.885, -12.573], [-10.351, 13.235, -11.978], [-5.719, 12.451, -12.013], [-0.11, 2.998, -10.664], [-4.292, 4.497, -10.643], [-4.032, 8.115, -10.858], [-1.672, 5.874, -10.648], [1.247, 5.697, -10.302], [-7.436, 9.918, -10.17], [-2.476, 10.508, -9.846], [-9.238, 13.814, -9.754], [-6.598, 14.023, -9.984], [-2.094, 3.909, -8.76], [1.935, 3.908, -8.619], [-5.962, 11.977, -8.658], [-2.114, 8.148, -8.589], [-9.879, 11.891, -8.474], [-5.93, 8.352, -8.398], [-0.084, 3.97, -7.153], [-4.07, 4.024, -7.177], [4.04, 3.984, -7.147], [-8.032, 8.041, -7.1], [-7.867, 12.025, -7.044], [-3.983, 8.067, -7.002], [-8.02, 10.021, -5.651], [-8.032, 14.056, -5.697], [-4.004, 5.994, -5.707], [-3.996, 10.08, -5.653], [-0.022, 1.983, -5.722], [-0.02, 6.012, -5.764], [-6.021, 6.021, -4.257], [-6.021, 10.034, -4.257], [-2.007, 2.007, -4.257], [-2.007, 6.021, -4.257], [-10.034, 10.034, -4.257], [2.007, 2.007, -4.257], [-6.021, 8.028, -2.838], [-6.021, 12.041, -2.838], [-2.007, 4.014, -2.838], [-2.007, 8.028, -2.838], [-10.034, 12.041, -2.838], [2.007, 4.014, -2.838], [-4.014, 4.014, -1.419], [-4.014, 8.028, -1.419], [0.0, 0.0, -1.419], [0.0, 4.014, -1.419], [-8.028, 8.028, -1.419], [-8.028, 12.041, -1.419], [-4.014, 6.021, 0.0], [-4.014, 10.034, 0.0], [0.0, 2.007, 0.0], [0.0, 6.021, 0.0], [-8.028, 10.034, 0.0], [-8.028, 14.048, 0.0], [-2.007, 2.007, 1.419], [-2.007, 6.021, 1.419], [-10.034, 10.034, 1.419], [2.007, 2.007, 1.419], [-6.021, 6.021, 1.419], [-6.021, 10.034, 1.419], [-2.007, 4.014, 2.838], [-2.007, 8.028, 2.838], [-10.034, 12.041, 2.838], [2.007, 4.014, 2.838], [-6.021, 8.028, 2.838], [-6.021, 12.041, 2.838], [0.0, 0.0, 4.257], [0.0, 4.014, 4.257], [-8.028, 8.028, 4.257], [-8.028, 12.041, 4.257], [-4.014, 4.014, 4.257], [-4.014, 8.028, 4.257], [-0.016, 2.005, 5.74], [0.036, 5.986, 5.71], [-8.034, 10.033, 5.666], [-8.031, 14.067, 5.681], [-3.969, 6.019, 5.714], [-4.064, 10.049, 5.675], [-2.035, 10.062, 7.0], [2.018, 2.054, 7.114], [-6.06, 10.119, 7.098], [-10.026, 10.009, 7.065], [2.0, 5.955, 7.202], [-1.941, 5.836, 7.146], [-1.937, 7.999, 8.356], [-6.147, 8.085, 8.541], [-6.286, 12.076, 8.572], [2.108, 3.969, 8.814], [-1.76, 3.876, 8.745], [-9.908, 12.04, 8.534], [-3.847, 4.693, 9.595], [-8.389, 8.746, 9.823], [-3.958, 7.508, 9.781], [0.257, 0.825, 9.864], [-8.071, 13.826, 10.237], [-2.357, 9.913, 10.426], [0.519, 3.462, 10.867], [-9.217, 11.022, 10.915], [-2.184, 2.146, 11.415], [-5.986, 9.64, 11.436], [2.591, 3.036, 12.356], [-3.966, 11.579, 11.947], [-0.586, 8.077, 12.002], [-2.9, 6.379, 12.472], [-11.112, 12.697, 12.934], [-7.777, 11.47, 13.093], [-5.633, 13.311, 13.556], [-1.052, 2.515, 14.209], [-4.596, 8.265, 13.639], [-2.55, 10.245, 14.028], [1.762, 3.908, 14.818], [0.11, 7.333, 14.659], [-11.266, 10.924, 15.553], [-8.758, 12.449, 15.725], [-4.131, 12.148, 15.68], [-6.125, 10.069, 15.131], [-1.43, 4.606, 16.41], [-3.746, 7.042, 16.056], [0.316, 1.532, 16.609], [-0.892, 8.094, 17.845], [-3.291, 10.224, 17.529], [-6.046, 13.019, 17.701], [3.418, 3.196, 18.858], [1.208, 5.707, 18.198], [-4.541, 7.433, 19.518], [-6.83, 9.604, 18.339], [-9.196, 12.081, 19.594], [0.14, 2.632, 19.761], [-2.087, 5.073, 19.906]]}, "structure_relaxed_in_r2scan": {"lattice_angstrom": [[4.014, 4.014, 0.0], [-12.041, 12.041, 0.0], [-5.38, 5.582, 37.178]], "species": ["Ho", "Ho", "Ho", "Ho", "Ho", "As", "Ho", "Ho", "Ho", "As", "Ho", "As", "As", "Ho", "Ho", "As", "Ho", "As", "As", "Al", "Ho", "Ho", "Ho", "Al", "Al", "Ho", "Al", "Al", "Al", "As", "As", "As", "As", "As", "As", "Al", "Al", "Al", "Al", "Al", "Al", "As", "As", "As", "As", "As", "As", "Al", "Al", "Al", "Al", "Al", "Al", "As", "As", "As", "As", "As", "As", "Al", "Al", "Al", "Al", "Al", "Al", "As", "As", "As", "As", "As", "As", "Al", "Al", "Al", "Al", "Al", "Al", "As", "As", "As", "As", "As", "As", "Al", "Al", "Al", "Al", "Al", "Al", "As", "As", "As", "As", "As", "As", "Al", "Al", "Al", "Al", "Al", "Al", "As", "As", "As", "As", "As", "As", "Al", "Al", "Al", "Al", "Ho", "Ho", "Al", "Al", "Ho", "Ho", "As", "As", "As", "Ho", "Ho", "As", "Ho", "As", "As", "Ho", "Ho", "Ho", "As", "Ho", "As", "Ho", "Ho", "Ho", "Ho", "Ho", "Ho", "Ho", "Ho", "Ho", "Ho", "Ho", "Ho", "Ho", "Ho"], "cartesian_positions_angstrom": [[-1.279, 7.888, -15.929], [-8.05, 14.912, -16.099], [1.108, 5.436, -16.706], [-5.155, 12.134, -15.74], [-4.468, 8.838, -14.991], [-6.373, 6.806, -15.677], [-1.769, 4.306, -15.624], [-11.437, 14.4, -14.257], [-3.542, 5.965, -13.629], [-6.803, 13.558, -13.993], [-8.405, 11.183, -13.439], [-1.85, 8.231, -13.03], [2.5, 4.503, -14.366], [0.452, 6.093, -13.117], [-6.838, 7.082, -12.715], [-1.55, 4.077, -12.74], [-8.28, 15.192, -12.256], [-5.611, 9.804, -12.557], [-10.273, 13.179, -12.017], [-5.617, 12.497, -12.018], [-0.127, 2.847, -10.678], [-4.252, 4.512, -10.665], [-3.953, 8.057, -10.827], [-1.568, 5.777, -10.54], [1.185, 5.635, -10.292], [-7.33, 9.991, -10.253], [-2.414, 10.484, -9.81], [-9.248, 13.785, -9.715], [-6.595, 13.935, -9.91], [-2.057, 3.894, -8.735], [1.913, 3.888, -8.606], [-6.006, 11.959, -8.556], [-2.111, 8.207, -8.573], [-9.928, 11.866, -8.44], [-5.969, 8.367, -8.406], [-0.082, 3.967, -7.135], [-4.047, 4.03, -7.191], [4.011, 3.984, -7.14], [-8.04, 8.052, -7.099], [-7.925, 12.014, -7.016], [-4.009, 8.082, -7.021], [-8.026, 10.013, -5.623], [-8.035, 14.058, -5.668], [-4.004, 6.005, -5.705], [-4.0, 10.082, -5.644], [-0.029, 1.979, -5.698], [-0.016, 6.023, -5.746], [-6.021, 6.021, -4.257], [-6.021, 10.034, -4.257], [-2.007, 2.007, -4.257], [-2.007, 6.021, -4.257], [-10.034, 10.034, -4.257], [2.007, 2.007, -4.257], [-6.021, 8.028, -2.838], [-6.021, 12.041, -2.838], [-2.007, 4.014, -2.838], [-2.007, 8.028, -2.838], [-10.034, 12.041, -2.838], [2.007, 4.014, -2.838], [-4.014, 4.014, -1.419], [-4.014, 8.028, -1.419], [0.0, 0.0, -1.419], [0.0, 4.014, -1.419], [-8.028, 8.028, -1.419], [-8.028, 12.041, -1.419], [-4.014, 6.021, 0.0], [-4.014, 10.034, 0.0], [0.0, 2.007, 0.0], [0.0, 6.021, 0.0], [-8.028, 10.034, 0.0], [-8.028, 14.048, 0.0], [-2.007, 2.007, 1.419], [-2.007, 6.021, 1.419], [-10.034, 10.034, 1.419], [2.007, 2.007, 1.419], [-6.021, 6.021, 1.419], [-6.021, 10.034, 1.419], [-2.007, 4.014, 2.838], [-2.007, 8.028, 2.838], [-10.034, 12.041, 2.838], [2.007, 4.014, 2.838], [-6.021, 8.028, 2.838], [-6.021, 12.041, 2.838], [0.0, 0.0, 4.257], [0.0, 4.014, 4.257], [-8.028, 8.028, 4.257], [-8.028, 12.041, 4.257], [-4.014, 4.014, 4.257], [-4.014, 8.028, 4.257], [-0.007, 2.026, 5.719], [0.04, 5.994, 5.706], [-7.996, 10.031, 5.652], [-8.04, 14.076, 5.627], [-3.988, 6.025, 5.697], [-4.059, 10.05, 5.672], [-2.039, 10.114, 7.035], [2.04, 2.079, 7.104], [-6.04, 10.133, 7.136], [-10.033, 10.048, 7.0], [2.023, 5.977, 7.208], [-1.964, 5.869, 7.125], [-1.984, 8.02, 8.324], [-6.138, 8.103, 8.617], [-6.272, 12.15, 8.497], [2.239, 4.006, 8.794], [-1.764, 3.937, 8.688], [-9.849, 12.063, 8.394], [-3.899, 4.606, 9.56], [-8.477, 8.819, 9.884], [-3.973, 7.421, 9.758], [0.499, 0.688, 10.004], [-8.159, 13.752, 10.121], [-2.352, 9.836, 10.517], [0.674, 3.337, 10.79], [-9.287, 11.089, 10.974], [-2.025, 2.118, 11.274], [-6.066, 9.378, 11.629], [2.697, 3.062, 12.3], [-4.16, 11.412, 11.869], [-0.515, 7.918, 11.958], [-3.048, 6.411, 12.45], [-10.966, 12.643, 12.968], [-7.917, 11.201, 13.381], [-5.798, 13.108, 13.589], [-1.014, 2.469, 13.999], [-4.704, 8.16, 13.788], [-2.69, 10.17, 14.001], [1.872, 3.799, 14.807], [0.117, 7.264, 14.662], [-11.37, 10.801, 15.564], [-8.845, 12.304, 15.922], [-4.338, 11.868, 15.638], [-6.322, 9.791, 15.309], [-1.386, 4.487, 16.332], [-3.713, 6.863, 16.105], [0.227, 1.488, 16.463], [-0.871, 7.994, 17.784], [-3.2, 10.165, 17.55], [-6.037, 12.961, 17.731], [3.393, 3.128, 18.674], [1.213, 5.66, 18.014], [-4.507, 7.476, 19.39], [-6.83, 9.581, 18.431], [-9.206, 12.017, 19.592], [0.136, 2.65, 19.525], [-2.084, 5.091, 19.676]]}}, {"contact_face": "(10-10)", "contact_strains_percent": [-0.5, -3.1], "area_angstrom2": 96.7, "formula": "Al48As57Ho40", "electron_barrier_eV": 0.56, "hole_barrier_eV": 1.44, "interface_energy_J_per_m2": -1.98, "k_mesh": [4, 4, 1], "largest_force_eV_per_angstrom": 0.061, "relaxation_settled": true, "thickest_mixed_layer_angstrom": 4.6, "contact_atoms": 40, "contact_atoms_over_3.6_angstrom_from_the_semiconductors": 4, "structure_from_the_learned_potential": {"lattice_angstrom": [[4.014, 8.028, 0.0], [-8.028, 8.028, 0.0], [-4.481, 2.888, 37.257]], "species": ["Ho", "Ho", "Ho", "Ho", "Ho", "As", "Ho", "Ho", "Ho", "Ho", "As", "As", "As", "Ho", "Ho", "Ho", "Ho", "As", "As", "Ho", "As", "Ho", "Ho", "Al", "Al", "Al", "Al", "Al", "Al", "As", "As", "As", "As", "As", "As", "Al", "Al", "Al", "Al", "Al", "Al", "As", "As", "As", "As", "As", "As", "Al", "Al", "Al", "Al", "Al", "Al", "As", "As", "As", "As", "As", "As", "Al", "Al", "Al", "Al", "Al", "Al", "As", "As", "As", "As", "As", "As", "Al", "Al", "Al", "Al", "Al", "Al", "As", "As", "As", "As", "As", "As", "Al", "Al", "Al", "Al", "Al", "Al", "As", "As", "As", "As", "As", "As", "Al", "Al", "Al", "Al", "Al", "Al", "As", "As", "As", "As", "As", "As", "Al", "Al", "Al", "Al", "Al", "Al", "Ho", "Ho", "Ho", "As", "Ho", "As", "Ho", "Ho", "As", "As", "As", "Ho", "Ho", "Ho", "Ho", "As", "As", "As", "Ho", "Ho", "Ho", "Ho", "Ho", "Ho", "Ho", "Ho", "Ho", "Ho", "Ho", "Ho", "Ho", "Ho"], "cartesian_positions_angstrom": [[-0.779, 8.237, -16.48], [-1.171, 1.25, -16.19], [-2.694, 12.308, -16.907], [-4.09, 6.766, -15.843], [-6.08, 10.863, -15.749], [-6.681, 8.155, -14.934], [-0.624, 5.106, -14.888], [-3.061, 10.083, -14.65], [0.443, 10.885, -14.585], [-4.584, 13.939, -14.361], [1.203, 7.763, -14.313], [-3.248, 5.565, -13.424], [1.147, 4.108, -13.043], [-0.297, 1.377, -12.777], [-1.397, 7.821, -12.823], [-5.321, 7.975, -12.4], [-1.418, 12.138, -12.117], [-3.15, 9.737, -11.81], [-3.692, 14.342, -11.665], [-1.49, 4.196, -11.55], [0.539, 9.846, -11.507], [-4.89, 11.707, -11.204], [1.477, 6.712, -11.174], [-3.551, 6.145, -10.964], [-6.901, 9.792, -10.082], [-5.968, 6.143, -9.866], [-1.524, 9.856, -9.927], [-1.282, 6.342, -9.74], [-1.597, 1.804, -9.698], [1.845, 4.032, -8.795], [-1.996, 11.993, -8.692], [-1.935, 4.058, -8.562], [1.945, 7.799, -8.51], [-6.107, 8.072, -8.461], [-1.962, 8.129, -8.283], [-4.134, 11.997, -7.272], [-3.995, 4.065, -7.169], [0.032, 3.986, -7.108], [3.918, 7.942, -7.061], [-4.091, 8.09, -7.05], [0.08, 8.067, -6.96], [0.0, 1.972, -5.692], [0.01, 5.992, -5.665], [0.017, 10.123, -5.671], [-4.022, 6.041, -5.712], [-4.026, 10.093, -5.7], [-4.021, 13.946, -5.715], [-2.007, 14.048, -4.257], [-6.021, 10.034, -4.257], [2.007, 6.021, -4.257], [-2.007, 2.007, -4.257], [-2.007, 6.021, -4.257], [-2.007, 10.034, -4.257], [-6.021, 8.028, -2.838], [2.007, 4.014, -2.838], [2.007, 8.028, -2.838], [-2.007, 4.014, -2.838], [-2.007, 8.028, -2.838], [-2.007, 12.041, -2.838], [-4.014, 4.014, -1.419], [-4.014, 8.028, -1.419], [-4.014, 12.041, -1.419], [0.0, 0.0, -1.419], [0.0, 4.014, -1.419], [0.0, 8.028, -1.419], [-4.014, 6.021, 0.0], [-4.014, 10.034, 0.0], [-4.014, 14.048, 0.0], [0.0, 2.007, 0.0], [0.0, 6.021, 0.0], [0.0, 10.034, 0.0], [2.007, 10.034, 1.419], [-2.007, 6.021, 1.419], [-2.007, 10.034, 1.419], [-6.021, 6.021, 1.419], [-6.021, 10.034, 1.419], [2.007, 6.021, 1.419], [-2.007, 4.014, 2.838], [-2.007, 8.028, 2.838], [-2.007, 12.041, 2.838], [-6.021, 8.028, 2.838], [2.007, 4.014, 2.838], [2.007, 8.028, 2.838], [0.0, 0.0, 4.257], [0.0, 4.014, 4.257], [0.0, 8.028, 4.257], [-4.014, 4.014, 4.257], [-4.014, 8.028, 4.257], [-4.014, 12.041, 4.257], [-0.047, 2.034, 5.678], [0.025, 6.02, 5.745], [-0.057, 10.03, 5.691], [-3.918, 6.018, 5.67], [-4.03, 10.03, 5.703], [-4.025, 14.033, 5.683], [-1.946, 14.0, 6.971], [-6.072, 10.0, 7.064], [-2.067, 2.133, 7.064], [-2.039, 9.986, 7.141], [2.033, 5.95, 7.18], [-1.97, 6.025, 7.188], [-5.95, 7.96, 8.354], [2.067, 8.134, 8.44], [-2.084, 12.042, 8.463], [-6.091, 11.896, 8.656], [-2.148, 4.033, 8.653], [-1.945, 8.043, 8.756], [-3.941, 15.422, 9.627], [-4.071, 12.818, 9.726], [-4.406, 4.537, 10.136], [-4.234, 8.059, 10.111], [0.386, 7.759, 10.204], [1.217, 5.333, 10.552], [-1.867, 5.896, 10.721], [-1.72, 2.103, 10.786], [-1.693, 9.769, 11.268], [-7.491, 8.502, 11.784], [-5.553, 10.632, 11.843], [-2.982, 12.159, 11.94], [-5.26, 6.584, 12.64], [3.223, 6.151, 12.615], [0.109, 4.363, 12.595], [-2.555, 7.441, 12.958], [0.85, 10.349, 13.178], [0.184, 7.58, 13.407], [-0.537, 1.577, 14.202], [-2.175, 4.891, 14.316], [-3.312, 11.61, 14.641], [-5.593, 9.596, 14.646], [-4.835, 5.122, 15.364], [2.299, 7.22, 15.397], [-3.185, 8.217, 15.608], [1.375, 4.419, 15.287], [-6.857, 6.967, 15.98], [0.046, 10.35, 15.86], [-2.424, 11.722, 17.819], [-1.085, 0.903, 17.821], [-3.559, 5.59, 17.974], [-5.583, 9.961, 17.549], [-0.218, 7.142, 17.126], [0.495, 10.4, 19.47], [-6.451, 7.212, 19.454], [-0.248, 4.15, 18.75], [-2.679, 8.691, 19.5], [-5.162, 13.532, 18.257]]}, "structure_relaxed_in_r2scan": {"lattice_angstrom": [[4.014, 8.028, 0.0], [-8.028, 8.028, 0.0], [-4.358, 2.951, 36.897]], "species": ["Ho", "Ho", "Ho", "Ho", "Ho", "As", "Ho", "Ho", "Ho", "Ho", "As", "As", "As", "Ho", "Ho", "Ho", "Ho", "As", "As", "Ho", "As", "Ho", "Ho", "Al", "Al", "Al", "Al", "Al", "Al", "As", "As", "As", "As", "As", "As", "Al", "Al", "Al", "Al", "Al", "Al", "As", "As", "As", "As", "As", "As", "Al", "Al", "Al", "Al", "Al", "Al", "As", "As", "As", "As", "As", "As", "Al", "Al", "Al", "Al", "Al", "Al", "As", "As", "As", "As", "As", "As", "Al", "Al", "Al", "Al", "Al", "Al", "As", "As", "As", "As", "As", "As", "Al", "Al", "Al", "Al", "Al", "Al", "As", "As", "As", "As", "As", "As", "Al", "Al", "Al", "Al", "Al", "Al", "As", "As", "As", "As", "As", "As", "Al", "Al", "Al", "Al", "Al", "Al", "Ho", "Ho", "Ho", "As", "Ho", "As", "Ho", "Ho", "As", "As", "As", "Ho", "Ho", "Ho", "Ho", "As", "As", "As", "Ho", "Ho", "Ho", "Ho", "Ho", "Ho", "Ho", "Ho", "Ho", "Ho", "Ho", "Ho", "Ho", "Ho"], "cartesian_positions_angstrom": [[-0.658, 8.192, -16.335], [-1.088, 1.424, -16.02], [-2.802, 12.284, -16.787], [-4.124, 6.755, -15.808], [-6.015, 10.894, -15.605], [-6.681, 8.2, -14.794], [-0.739, 5.022, -14.883], [-3.055, 10.024, -14.609], [0.354, 10.93, -14.621], [-4.604, 13.993, -14.336], [1.236, 7.821, -14.145], [-3.261, 5.608, -13.374], [1.062, 4.233, -12.982], [-0.311, 1.386, -12.749], [-1.402, 7.838, -12.775], [-5.374, 8.019, -12.262], [-1.48, 12.143, -12.208], [-3.178, 9.753, -11.767], [-3.702, 14.322, -11.626], [-1.548, 4.172, -11.568], [0.49, 9.902, -11.476], [-4.932, 11.745, -11.272], [1.457, 6.741, -11.139], [-3.583, 6.168, -10.955], [-6.922, 9.839, -10.078], [-5.967, 6.076, -9.842], [-1.546, 9.9, -9.908], [-1.322, 6.298, -9.735], [-1.642, 1.85, -9.658], [1.889, 4.015, -8.786], [-2.01, 11.983, -8.613], [-1.936, 4.076, -8.532], [1.974, 7.81, -8.491], [-6.086, 8.077, -8.494], [-1.946, 8.132, -8.304], [-4.136, 11.978, -7.254], [-3.994, 4.06, -7.156], [0.06, 3.976, -7.127], [3.963, 7.942, -7.069], [-4.076, 8.085, -7.074], [0.082, 8.06, -6.975], [0.006, 1.971, -5.684], [0.014, 5.985, -5.663], [0.017, 10.111, -5.659], [-4.02, 6.043, -5.701], [-4.026, 10.075, -5.682], [-4.022, 13.948, -5.704], [-2.007, 14.048, -4.257], [-6.021, 10.034, -4.257], [2.007, 6.021, -4.257], [-2.007, 2.007, -4.257], [-2.007, 6.021, -4.257], [-2.007, 10.034, -4.257], [-6.021, 8.028, -2.838], [2.007, 4.014, -2.838], [2.007, 8.028, -2.838], [-2.007, 4.014, -2.838], [-2.007, 8.028, -2.838], [-2.007, 12.041, -2.838], [-4.014, 4.014, -1.419], [-4.014, 8.028, -1.419], [-4.014, 12.041, -1.419], [0.0, 0.0, -1.419], [0.0, 4.014, -1.419], [0.0, 8.028, -1.419], [-4.014, 6.021, 0.0], [-4.014, 10.034, 0.0], [-4.014, 14.048, 0.0], [0.0, 2.007, 0.0], [0.0, 6.021, 0.0], [0.0, 10.034, 0.0], [2.007, 10.034, 1.419], [-2.007, 6.021, 1.419], [-2.007, 10.034, 1.419], [-6.021, 6.021, 1.419], [-6.021, 10.034, 1.419], [2.007, 6.021, 1.419], [-2.007, 4.014, 2.838], [-2.007, 8.028, 2.838], [-2.007, 12.041, 2.838], [-6.021, 8.028, 2.838], [2.007, 4.014, 2.838], [2.007, 8.028, 2.838], [0.0, 0.0, 4.257], [0.0, 4.014, 4.257], [0.0, 8.028, 4.257], [-4.014, 4.014, 4.257], [-4.014, 8.028, 4.257], [-4.014, 12.041, 4.257], [-0.044, 2.027, 5.668], [0.009, 6.02, 5.729], [-0.058, 10.028, 5.692], [-3.904, 6.02, 5.659], [-4.017, 10.031, 5.69], [-4.027, 14.039, 5.673], [-1.934, 14.015, 6.963], [-6.059, 10.036, 7.056], [-2.06, 2.106, 7.076], [-2.041, 10.015, 7.166], [2.017, 5.959, 7.16], [-1.969, 6.012, 7.211], [-5.962, 7.986, 8.321], [2.033, 8.109, 8.46], [-2.027, 12.081, 8.449], [-6.028, 11.937, 8.641], [-2.075, 4.003, 8.636], [-1.979, 8.046, 8.765], [-3.929, 15.458, 9.62], [-3.998, 12.824, 9.746], [-4.384, 4.384, 10.218], [-4.245, 8.039, 10.063], [0.397, 7.729, 10.278], [1.199, 5.31, 10.566], [-1.89, 5.848, 10.687], [-1.854, 2.103, 10.843], [-1.754, 9.7, 11.302], [-7.539, 8.58, 11.725], [-5.585, 10.71, 11.826], [-2.939, 12.168, 11.924], [-5.279, 6.766, 12.637], [3.256, 6.165, 12.55], [0.018, 4.296, 12.567], [-2.549, 7.348, 12.934], [0.85, 10.326, 13.279], [0.167, 7.6, 13.478], [-0.523, 1.518, 14.175], [-2.196, 4.871, 14.339], [-3.352, 11.656, 14.616], [-5.532, 9.524, 14.492], [-4.863, 5.116, 15.291], [2.328, 7.145, 15.309], [-3.12, 8.223, 15.573], [1.431, 4.367, 15.17], [-6.832, 7.016, 15.863], [-0.12, 10.306, 15.87], [-2.463, 11.797, 17.759], [-1.104, 0.878, 17.671], [-3.592, 5.629, 17.873], [-5.578, 9.968, 17.449], [-0.215, 7.075, 17.012], [0.516, 10.428, 19.321], [-6.465, 7.243, 19.226], [-0.262, 4.13, 18.516], [-2.637, 8.68, 19.256], [-5.147, 13.546, 18.092]]}}], "notes_on_the_results": {"notes": ["in cells 1, 2 and 3 the two interfaces together are rich in the semiconductor's anions, as the search could choose among a face's endings and add atoms; a real contact with fewer to draw on could have another barrier", "in cell 1 none of the contact's atoms is clear of the semiconductor's, so the Fermi level is the reacted layer's, which needn't be a metal", "in all of its cells the two crystals have mixed, so the interface isn't abrupt: the barrier there is that of the mixed layer found, and not of the contact's own crystal and face, and the interface energy includes the heat of that reaction, as far as this thin cell and short search let it go", "the search could add or remove atoms at the chemical potentials given, as if from a reservoir, and the interface energy includes what that gained; had the two crystals been their only source, with pure elements left over, the same cells would give −1.62 J/m², or less if those elements reacted in turn", "in cells 1, 2 and 3 the thin contact has sheared, changed its structure or lost its order, as most atoms in its middle have left its crystal's sites, and the interface energy includes what that gained"]}, "run_times": ["structure search with the learned potential PET-MAD, 3 runs (98 to 146 atoms): 408 to 766 s each on 16 vCPUs (AMD EPYC).", "r²SCAN relaxation in our DFT code, 3 runs (98 to 146 atoms): 185 to 280 s each on 16 vCPUs (AMD EPYC).", "r²SCAN single point in our DFT code (98 atoms): 576 s on 16 vCPUs (Intel Xeon).", "r²SCAN single point in our DFT code (146 atoms): 213 s on 16 vCPUs (AMD EPYC).", "r²SCAN single point in our DFT code (145 atoms): 210 s on 60 vCPUs (AMD EPYC)."]}